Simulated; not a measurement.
{"formula": "ScSnF7", "space_group": "P2_1/c", "property": "electric field gradients and quadrupole couplings", "method": {"name": "r²SCAN", "program": "dft", "known_error": "In our tests on 74 crystals, 83 quadrupole couplings of various elements lay typically 10% from the measured ones, and within 25% four times in five, though small ones can be far off."}, "notes": ["The gradients are for atoms at rest. Vzz is the tensor's principal value of largest size. A coupling is the size of eQVzz/h, for the isotope's tabulated quadrupole moment Q (Stone, IAEA, INDC(NDS)-0833, 2021). A site's number counts its element's sites in the structure's order.", "Spin–orbit coupling is left out, which can move the gradients at and beside Sn. In our tests it moved some heavy elements' by next to nothing, and Bi's in Bi₂Se₃ by over half.", "The remaining notes are on the crystal's structure and ground state.", "The gap of a halide in r²SCAN is typically 25 to 35% too narrow, by our tests."], "caution": "Some of these results are doubtful; see the notes after them.", "structure": {"cell": {"a": 8.481, "b": 5.375, "c": 11.512, "beta": 116.64}, "sites": [["Sc", "4e", 0.1828, 0.2412, 0.266], ["Sn", "4e", 0.2701, 0.7391, 0.0436], ["F", "4e", 0.0129, 0.7471, 0.9451], ["F", "4e", 0.0255, 0.5753, 0.7352], ["F", "4e", 0.254, 0.5302, 0.1801], ["F", "4e", 0.2731, 0.0211, 0.1539], ["F", "4e", 0.2647, 0.0735, 0.4502], ["F", "4e", 0.2942, 0.546, 0.4152], ["F", "4e", 0.4732, 0.2148, 0.3615]], "relaxed_in": "r²SCAN", "starting_structure": "a guess, made by putting other elements into another crystal's structure, and relaxing or resizing it with learned potentials"}, "values": {"sites": {"Sc": {"Vzz_1e21_V_per_m2": 1.56, "asymmetry": 0.92, "Vzz_axis": "at 87° to its shortest bond (to F)", "isotope": "45Sc", "quadrupole_coupling_size_MHz": 8.32, "highest_NQR_line_MHz": 1.62}, "Sn": {"Vzz_1e21_V_per_m2": -3.33, "asymmetry": 0.59}, "F1": {"Vzz_1e21_V_per_m2": 13.1, "asymmetry": 0.25}, "F2": {"Vzz_1e21_V_per_m2": 8.16, "asymmetry": 0.37}, "F3": {"Vzz_1e21_V_per_m2": 13.6, "asymmetry": 0.05}, "F4": {"Vzz_1e21_V_per_m2": 14.0, "asymmetry": 0.13}, "F5": {"Vzz_1e21_V_per_m2": 12.9, "asymmetry": 0.17}, "F6": {"Vzz_1e21_V_per_m2": 14.2, "asymmetry": 0.13}, "F7": {"Vzz_1e21_V_per_m2": 15.2, "asymmetry": 0.09}}}, "ground_state": {"method": "r²SCAN", "program": "dft", "energy_above_hull_meV_per_atom": 0, "magnetic_order": "none"}, "notes_on_the_results": {"notes": ["Where the asymmetry is near 1, Vzz's sign and axis say little."]}, "run_times": {"this_property": ["r²SCAN single point with electric field gradients (36 atoms, 96 k-points): 18 s on 16 vCPUs (AMD EPYC)."]}}